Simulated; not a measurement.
{"formula": "Ti6GaC", "space_group": "R-3", "property": "plasma frequency and Fermi velocity", "method": {"name": "r²SCAN", "program": "The DFT code and BoltzTraP2 26.3.1", "known_error": "In our tests on 28 metals, its plasma frequencies missed the measured ones by 13% in the median and were mostly too high, most of all in the magnets Fe and FeSn, at 1.7 and 2.6 times the measured."}, "notes": ["BoltzTraP2 interpolated the bands from 342 irreducible k-points. The sums over the Fermi surface are at 300 K, without spin–orbit coupling. The plasma frequency is Drude's, unscreened. All electrons are taken to have one mean free path λ, which isn't calculated. Correlations that make electrons heavier are left out.", "These are the figures of the magnetic order that is given, and can change much with that order."], "caution": "The crystal's structure or ground state is in some doubt; see the notes after the results.", "values": {"plasma_frequency_eV": 2.06, "rms_fermi_velocity_1e5_m_per_s": 2.09, "resistivity_times_mean_free_path_1e-16_ohm_m2": 26.1, "lowest_plasma_frequency_eV": 1.94, "highest_plasma_frequency_eV": 2.29, "resistivity_times_mean_free_path_along_best_axis_1e-16_ohm_m2": 21.5, "resistivity_times_mean_free_path_along_worst_axis_1e-16_ohm_m2": 29.2, "spin_polarisation_of_current_percent": 24}, "structure": {"cell": {"a": 7.806, "c": 7.064}, "sites": [["Ti", "18f", 0.0755, 0.2484, 0.6644], ["Ga", "3a", 0, 0, 0], ["C", "3b", 0, 0, 0.5]], "relaxed_in": "r²SCAN", "starting_structure": "a calculated one from the Alexandria database"}, "ground_state": {"method": "r²SCAN", "program": "dft", "energy_above_hull_meV_per_atom": 94, "magnetic_order": "ferromagnetic", "kind_of_order_is_decided_in_this_method": false}, "notes_on_the_results": {"notes": ["The plasma frequency is 1.94 eV in the ab plane and 2.29 along c, with a root mean square of 2.06.", "The resistivity times λ is 29.2 × 10⁻¹⁶ Ω m² in the ab plane and 21.5 along c, with a harmonic mean of 26.1.", "The mean plasma frequency is 1.62 eV for the majority spin and 1.27 eV for the minority spin, which add in squares. In these sums the two spins have 0.35 and 0.23 states per eV and atom, with root-mean-square velocities of 2.12 and 2.06 × 10⁵ m/s. With one relaxation time, the current's spin polarisation is 24%, in favour of the majority spin.", "The remaining notes are on the crystal's structure and ground state.", "The magnetic order is undecided, since the lowest states are too close to rank with confidence. DFT often gives a metal weak moments that the real one lacks, so this one's may not be real."]}, "run_times": {"this_property": ["r²SCAN single point with band energies, 3 runs (8 atoms, 800 k-points, spin-polarised): from 19 s (bands at 120 k-points) to 30 s (bands at 342 k-points) on 16 vCPUs (AMD EPYC), summing to 76 s.", "BoltzTraP2, band interpolation and Boltzmann transport, 2 runs (8 atoms, 11 bands): 5 s (120 irreducible k-points) and 6 s (342 irreducible k-points) on 4 vCPUs (AMD EPYC).", "Together these used 21 vCPU-minutes."]}}